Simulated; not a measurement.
{"formula": "ReCl6", "space_group": "R-3", "property": "magnetic ordering temperature, exchange couplings and magnons", "method": {"name": "r²SCAN linear response, with a classical Monte Carlo", "program": "The DFT code and UppASD 6.0.2"}, "notes": ["These values belong to the calculated collinear order, which may well not be the real one, and another order would have others.", "The spins are turned slightly, with all the electrons free to relax, and the energy is mapped on E = −Σ J e·e over pairs of unit vectors, so a positive J favours parallel spins.", "The Curie–Weiss temperature is much rougher than an ordering temperature, and can have the wrong sign where couplings compete.", "A coupling's neighbours are the number of such pairs that an atom of its first site has, on average.", "The values leave out spin–orbit coupling.", "The remaining notes are on the crystal's structure and ground state.", "The crystal's molecules are separate and have unpaired electrons, so the run could miss a gap that needs those to stay on their own molecules, or the molecules to distort or pair up.", "Without a U, r²SCAN+rVV10 can turn an insulating oxide or halide with moments into a metal.", "The magnetic orders were compared without spin–orbit coupling, which is strong on Re, and can change which is lowest.", "r²SCAN+rVV10 can give a metal moments that are too large, or that the real one lacks, and can choose the wrong order."], "caution": "Some of these results are doubtful; see the notes after them.", "values": {"curie_temperature_K": 278, "mean_field_temperature_K": 358, "curie_weiss_temperature_K": 358, "model_keeps_the_order": true, "magnon_bandwidth_meV": 257, "spin_wave_stiffness_meV_Å2": 1070, "exchange_stiffness_pJ_per_m": 2.6, "mean_spins_with_what_they_induce_μB": {"Re": 1.0}, "chief_couplings": [{"pair": "Re–Re", "distance_Å": 5.94, "neighbours": 6, "J_meV": 10.3}, {"pair": "Re–Re", "distance_Å": 6.42, "neighbours": 6, "J_meV": 5.9}, {"pair": "Re–Re", "distance_Å": 10.57, "neighbours": 6, "J_meV": -0.33}, {"pair": "Re–Re", "distance_Å": 10.57, "neighbours": 6, "J_meV": -0.11}]}, "measured": ["Measured on ReCl6 (phase not stated): Curie-Weiss temperature -30 K (fit over 98-297 K, magnetic susceptibility).", "Measured on ReCl6 (phase not stated): Curie-Weiss temperature -28 K (98 to 300 K)."], "structure": {"cell": {"a": 5.942, "c": 16.279}, "sites": [["Re", "3a", 0, 0, 0], ["Cl", "18f", 0.0049, 0.3163, 0.0806]], "relaxed_in": "r²SCAN+rVV10", "starting_structure": "a calculated one from the Materials Project"}, "ground_state": {"method": "r²SCAN+rVV10", "program": "dft", "energy_above_hull_meV_per_atom": 0, "magnetic_order": "ferromagnetic"}, "notes_on_the_results": {"notes": ["An oxide or a halide without a gap is often a false metal, whose couplings can be far from the real crystal's.", "In this calculation it is a metal.", "All of one atom's couplings add up to: Re +92.6 meV. The model fades them out between 12 and 24 Å, and each sum is of the faded ones, though the chief couplings are given whole.", "In the model this order is stable against every small turn, so no spiral, canting or other order lies lower.", "Moments this small change their size as they turn, which the model leaves out, so the temperatures may be wrong by a factor of two or more.", "The magnons are from linear spin-wave theory without anisotropy. The higher magnons would be broadened by the electrons' spin flips. The model holds these small moments at a fixed size, so its magnons may be far off.", "The response is on a k-mesh of 648 points, with a smearing of 0.1 eV.", "A metal's distant couplings converge slowly. In our test on 142 metals of up to 16 atoms, by the force theorem, a k-mesh 1.5 times as fine, with the couplings faded out by 36 Å, changed the mean-field temperature by a median 1%. It changed those stiffnesses and magnon speeds that we would give as values by a median 3%, and one in ten by over 14%, and it reversed the order's stability against small turns in 9 of the metals.", "The remaining notes are on the crystal's structure and ground state.", "The Re ions lie on a symmetry axis and, by a rough count from the net moment, may have their d level partly filled. Uniform strains that split it led to no clearly lower state, but no run started from a Jahn–Teller distortion that alternates from ion to ion. So r²SCAN+rVV10 could have missed a gap that needs such a distortion, or an order of the orbitals or charges."]}, "run_times": {"this_property": ["r²SCAN single point (7 atoms, 98 k-points, spin-polarised, light settings): 6 s on 4 vCPUs (AMD EPYC).", "r²SCAN single point with exchange couplings (7 atoms, 648 k-points, spin-polarised): 1.8 min on 8 vCPUs (Intel Xeon).", "UppASD, classical Heisenberg Monte Carlo temperature scan with the model's ground state and spin waves (1 spin and 175 couplings per cell, supercells of some thousands of spins): 2.8 min on 2 vCPUs (AMD EPYC).", "Together these used 20 vCPU-minutes."]}}